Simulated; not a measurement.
{"formula": "NH4NaS", "space_group": "R-3m", "property": "relaxed structure and formation energy", "method": {"name": "r²SCAN+rVV10", "program": "dft", "known_error": "On layered crystals in our tests, it missed measured formation enthalpies by 0.08 eV per atom and volumes by 1.9% on average. Its competing phases and elements may have used any of our builds. Put on one zero, their energies agreed within 0.13 meV per atom in nine of ten, but about one magnetic run in fifty ended in another state."}, "notes": ["A learned potential took the relaxation's first steps, and DFT finished it. No distortion of lower symmetry was looked for, except any that an order of spins or orbitals brings, so the crystal may be unstable against one.", "The hull is built from a list of measured and predicted phases of these elements, in the same method. Most of those were relaxed by a learned potential and then loosely by DFT, which in a few left the potential's cell as it was.", "The formation energy leaves out zero-point energy, which matters with so much hydrogen, and in our tests those of compounds rich in N–H bonds lay 0.06 to 0.19 eV per atom below their measured enthalpies.", "A label such as H1 counts that element's sites, in the structure's order.", "Our list of phases has no other structure of this formula, so none was compared.", "The gap in r²SCAN+rVV10 is typically 20 to 30% too narrow, by our tests."], "structure": {"cell": {"a": 4.876, "c": 25.056}, "sites": [["Na", "6c", 0, 0, 0.127], ["N", "6c", 0, 0, 0.3709], ["H", "6c", 0, 0, 0.3293], ["H", "18h", 0.1157, 0.8843, 0.3867], ["S", "6c", 0, 0, 0.2375]], "relaxed_in": "r²SCAN+rVV10", "before_relaxation": {"source": "a calculated one from the Alexandria database", "space_group": "R-3m", "cell": {"a": 4.971, "c": 25.028}, "sites": [["Na", "6c", 0, 0, 0.127], ["N", "6c", 0, 0, 0.3727], ["H", "6c", 0, 0, 0.3307], ["H", "18h", 0.115, 0.885, 0.3883], ["S", "6c", 0, 0, 0.2383]]}}, "values": {"formation_energy_eV_per_atom": -0.551, "energy_above_hull_meV_per_atom": 17, "cohesive_energy_eV_per_atom": 3.17, "band_gap_eV": 3.38, "gap_is_direct": false, "least_direct_gap_eV": 3.57, "density_g_per_cm3": 1.41, "volume_Å3_per_atom": 12.28, "magnetic_order": "none", "dimensions_of_bonding": 2, "is_polar": false, "nearest_neighbours_Å": {"N–H": 1.04, "H–S": 2.12, "Na–S": 2.77}, "neighbours": {"Na": "4 S (1 at 2.77 and 3 at 2.92 Å) [NaS₄ tetrahedron, angles 105 to 113°]", "N": "4 H (1 at 1.04 and 3 at 1.05 Å)", "H1": "1 N at 1.04 Å, facing 1 S at 2.30 Å (N–H···S 180°)", "H2": "1 N at 1.05 Å, facing 1 S at 2.12 Å (N–H···S 172°)", "S": "3 H at 2.12 Å (bonded to other atoms) and 4 Na (1 at 2.77 and 3 at 2.92 Å)"}, "shortest_distances_of_other_pairs_Å": {"Na–Na": 3.45}, "lowest_mixture_of_other_formulas": [{"formula": "(NH4)2S", "space_group": "Fm-3m", "share_of_atoms": 0.786, "formation_energy_eV_per_atom": -0.377, "structure_is_from": "OQMD"}, {"formula": "Na2S", "space_group": "Fm-3m", "share_of_atoms": 0.214, "formation_energy_eV_per_atom": -1.271, "structure_is_from": "the Materials Project"}], "energy_above_that_mixture_meV_per_atom": 17}, "notes_on_the_results": {"notes": ["Through its 4 S, Na shares edges with 3 Na, and corners with 6 Na (Na–S–Na 113°). That count leaves out N.", "The strongest bonds, judged by their lengths, form layers and separate NH₄ groups, and the shortest contact between those is H–S at 2.12 Å. Between atoms other than H it is N–S at 3.17 Å.", "The formation energy is relative to bcc Na, N₂ molecules, H₂ molecules and orthorhombic S₈.", "No moments survive from a start with parallel spins.", "The band gap is indirect, from the zone-boundary point k = (0.5, 0, 0.5) to Γ. The least direct gap lies at Γ. Here k is in the reciprocal axes of the conventional cell."]}, "run_times": {"relaxation_and_ground_state": ["The learned potential PET-MAD, first guess at the structure, which DFT may not use (14 atoms): 11 s on 4 vCPUs (AMD EPYC).", "r²SCAN+rVV10 single point (14 atoms, 64 k-points, spin-polarised): 12 s on 4 vCPUs (Intel Xeon).", "r²SCAN+rVV10 relaxation (14 atoms, 64 k-points, 7 steps): 12 s on 4 vCPUs (Intel Xeon).", "r²SCAN+rVV10 relaxation (14 atoms, 256 k-points, 2 steps): 6 s on 16 vCPUs (Intel Xeon).", "r²SCAN+rVV10 single point with band energies (14 atoms, 64 k-points, bands at 56 k-points): 7 s on 16 vCPUs (Intel Xeon).", "r²SCAN+rVV10 single point with band energies (14 atoms, 64 k-points, bands at 21 k-points): 8 s on 4 vCPUs (Intel Xeon).", "Together these used 6.3 vCPU-minutes."]}}